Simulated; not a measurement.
{"film": "amorphous InGaZnO₄", "defect": "one added H", "series": "Added H atoms in amorphous InGaZnO₄, from site to site", "method": "Plane-wave PAW DFT in our DFT code, at the one k-point (¼, ¼, ¼) and at the film's own fixed lattice. r²SCAN found the structures, with the middle of a smooth cutoff at 330 eV in the searches and then at 540 eV. HSE06, DD-PBE0 and HISS are single points at those structures, at 510 eV. DD-PBE0 has 1/ε∞ = 0.276 of exact exchange, by the film's calculated ε∞, and HISS is a double range-separated hybrid. An even number of electrons was relaxed without spin, and then tested for a lower magnetic state in r²SCAN, but in the hybrids only at saddles with a narrow gap. \"HSE06, relaxed\" is no single point, but has each structure converged again in HSE06. At each charge DFT relaxed starting structures about the site, and for a full shell that stayed there a learned potential proposed more. The lowest form at the site was taken, which needn't be the lowest in the cell. Where hops were searched, it then settled, step by step, into any lower minimum that it reaches with its electrons kept, either over less than 0.2 eV or, if that minimum is no hop away, by a way no higher than its lowest hop. Values are for the settled form unless they say otherwise. H was searched throughout one sphere, of radius 3.5 Å about an O, so its forms lie at different places. At +1 it's a hydroxyl. At −1 it was searched as H⁻ on metal, and separately as a hydroxyl beside two electrons that metals trap within 4.2 Å of the H, and a level takes the lower of those in each method unless it says otherwise. That second search mostly began by drawing two metals together as the O between them made way. It had no learned potential, hops or settling, so how fast its form arises is unknown, and charge 0 wasn't started from it. A hop moves an O or H by over 1.5 Å to another site, or changes what an H is bonded to. It keeps any trapped electrons at every minimum and saddle on its way, and in r²SCAN has a barrier back of at least 0.15 eV. Its barrier is r²SCAN's highest saddle over the start, with no zero-point energy or correction for images. Where it has several, those within 0.1 eV of that one were tested too, and some lower ones, as where its prefactor is large. Its rate adds the waiting time over any of them that lengthens the wait by a quarter or more in some method. An untested one may still be the slowest. A rate is along that one way, and counts no time in any minimum but the start. A hop's end may fall further. A single hop may be undone, so these aren't the activation energies of diffusion. Climbing-image nudged elastic bands (NEBs) ran towards the likeliest neighbouring minima. A saddle was sought at each hump, and any that converged was relaxed down both sides, until saddles, or NEBs with no hump, joined the two ends, or a few rounds had run. The lowest hops found are given, with each sort of end in turn. Rates are from harmonic transition-state theory with quantum modes and no thermal expansion, times Skodje and Truhlar's tunnelling factor for a parabolic barrier. A prefactor is one saddle's rate divided by exp(−barrier/kT), so it includes the zero-point energy, which the barrier leaves out. Every method's rate has r²SCAN's prefactor, in which any other mode within 15 cm⁻¹ of zero counts as 15. The modes are the whole cell's, at the lower cutoff. Structures and charges are r²SCAN's. In, Ga and Zn count as bonded to O within 2.65, 2.35 and 2.5 Å, and to H within 2.45, 2.2 and 2.25. A bond to O is broken or made if it passes that by 0.15 Å on both sides. Coordinates are in Å from the O, the vacant site, the H or the middle of two H.", "film's_making": "The film is modelled by 8 cubic, periodic and stoichiometric cells of 168 atoms, with no surface and no hydrogen of their own. A learned potential cooled each from a melt, at 10 K/ps from 1,900 to 700 K, at no pressure. r²SCAN relaxed the cells to zero pressure, though a cube keeps a shear stress of about 1 GPa, and aged them: it put a vacancy (neutral, and +2) or a proton at each O, or a hydride beside each metal atom, relaxed, undid that and relaxed again, and kept any form that was over 0.04 eV lower with no O–O or metal–metal bond. A wider search can still find lower ones. A sputtered or ALD film isn't made so, and its structure may differ.", "known_errors": "At 34 sites r²SCAN's search was repeated with twice the effort and another seed. Of their 50 lowest barriers, 37 stayed within 0.05 eV. The rest moved by a median of 24%, and three several-fold, mostly as the defect began in another form. At the full cutoff and with opposite finite differences, 12 hops' r²SCAN prefactors moved by 0.08 of a decade (root mean square; 20%), but the harmonic approximation itself wasn't tested. Converged again in cells eight times as large, in r²SCAN at the lower cutoff, 61 barriers moved by 0.10 eV (root mean square; 12% of their mean), and most where the defect rearranges the film widely. Nine more had saddles whose filled level lay over r²SCAN's conduction edge or within 0.3 eV of it, and at least four of those ionised. Even with their electrons kept at the defect, the nine fell by 25% on average (17% in HSE06 at those structures), and two by over 75%. At the same structures, 31 r²SCAN barriers differed in VASP by 0.05 eV (root mean square; 6%). Against the RPA at the same structures, 36 barriers of defects with H were on average 12% lower in r²SCAN, and 7 to 8% in HSE06 and DD-PBE0, while HISS's scattered by 12%. For 24 of bare vacancies, the root mean square difference was 5% in HSE06 and DD-PBE0, 10% in r²SCAN and 14% in HISS. ", "lab_check": "We found no measurement of single hops in a film, or of H⁻'s, so only H⁺'s long-range diffusion was tested. For H⁺ in crystalline In₂O₃, HSE06's diffusivity at 450 °C was 6 times the measured one, within our bar of 30 times, but its activation energy was 44% (0.21 eV) too high, which misses our bar of 25%. In amorphous InGaZnO₄, HSE06's diffusivity (a geometric mean of eight cells) was off from four measured ones by a factor of 12 (from the logarithms' root mean square), within the bar of 30, being about 12 times too low at 100 °C and 19 times too high at 400. Its activation energy was 54% (0.44 eV) over the slope through those four, which misses the bar of 25%, and the other methods' were 46 to 68% over. The search was widened after the first comparison, in which HSE06 had a factor of 14 and 61%. The four are from one study, by way of a later paper's figure, of films rich in H whose ratio we took to be 1:1:1, and don't lie on one line: deuterium's slope up to 200 °C is 0.89 eV, and H's from 300 °C is 1.29. In crystalline ZnO, where we set no bar as measured slopes disagree, HSE06's diffusivity at 300 °C was about 85 times two measured ones, which traps may lower. Models of films' anneals and transistors' drift that were built on like calculations have missed their tests against measurements.", "cell": {"atoms": "In24 Ga24 Zn24 O96", "side_Å": 12.93, "film's_density_g/cm³": 5.84}, "site": "cell 2, site 83, an O that was chosen at random, apart from its cell's others", "charges": [{"charge": "+1", "start": {"hydrogen_is": "a hydroxyl", "hydrogen": [{"nearest_O_Å": 0.986, "next_O_Å": 1.8, "between_those_O_Å": 2.75, "nearest_O's_metals": "Zn at 1.93 Å (4 O), In at 2.08 Å (6 O)", "Bader_charge_e": 0.63}]}, "search": "16 relaxations at neighbouring places, 39 NEBs and 48 saddles", "hops": [{"hop": "the proton moves to another O", "saddles_on_the_way": 3, "at_the_highest": "H turns on its O", "H_moves_Å": [3.8], "film's_change": {"furthest_move": "Zn by 1.36 Å", "move_over_0.5_Å": "1 Zn, 2 O and 1 In", "bonds_broken": "1 In–O and 1 Zn–O", "bonds_made": "2 In–O and 1 Zn–O"}, "saddle": {"its_unstable_mode_moves_most": "H", "hydrogen": [{"nearest_O_Å": 0.968, "next_O_Å": 2.52, "between_those_O_Å": 2.91, "nearest_O's_metals": "Ga at 1.87 Å (4 O), In at 2.20 Å (6 O)", "Bader_charge_e": 0.59}], "atoms_within_3.5_Å_of_the_moving_H_xyz": "H 0.00 0.00 0.00; O 0.02 -0.46 0.85; Ga -0.15 0.78 2.23; O -2.34 -0.38 -0.86; O 1.81 1.89 -0.29; Zn 1.83 0.70 -1.78; Zn -2.36 1.30 0.04; O 0.00 1.04 -2.51; O -1.08 2.13 1.38; In 1.34 -2.22 1.03; O 3.01 -1.27 0.17; In -1.80 -2.51 -1.27; O -0.45 -1.90 -2.77; O 0.24 -3.38 -0.50; O 1.54 1.09 2.88; O -1.71 2.86 -1.06", "imaginary_wavenumber_cm⁻¹": 138}, "end": {"hydrogen_is": "a hydroxyl", "hydrogen": [{"nearest_O_Å": 0.975, "next_O_Å": 2.28, "between_those_O_Å": 2.68, "nearest_O's_metals": "Ga at 1.90 Å (4 O), In at 2.31 Å (6 O), Zn at 2.32 Å (5 O)", "Bader_charge_e": 0.6}]}, "end_over_the_start_eV": {"r²SCAN": 0.47, "HSE06": 0.47, "DD-PBE0": 0.47, "HISS": 0.52, "HSE06, relaxed": 0.46}, "barrier_eV": {"r²SCAN": 0.67, "HSE06": 0.76, "DD-PBE0": 0.77, "HISS": 0.87, "HSE06, relaxed": 0.75}, "barrier's_range_across_methods": {"eV": 0.2, "percent_of_their_mean": 26}, "zero-point_change_eV": -0.05, "other_saddles_that_slow_it": [{"over_r²SCAN's_highest_eV": {"r²SCAN": -0.08, "HSE06": -0.11, "DD-PBE0": -0.12, "HISS": -0.15}, "imaginary_wavenumber_cm⁻¹": 35, "zero-point_change_eV": -0.03, "prefactor_THz": {"100 °C": 12.0, "250 °C": 11.0, "400 °C": 11.0}}], "rates": {"100 °C": {"prefactor_THz": 84.0, "log10_of_the_rate_per_second": {"r²SCAN": 4.7, "HSE06": 3.6, "DD-PBE0": 3.4, "HISS": 2.1, "HSE06, relaxed": 3.7}, "range_in_decades": 2.5, "H's_rate_over_D's": 1.1}, "250 °C": {"prefactor_THz": 76.0, "log10_of_the_rate_per_second": {"r²SCAN": 7.1, "HSE06": 6.4, "DD-PBE0": 6.2, "HISS": 5.4, "HSE06, relaxed": 6.4}, "range_in_decades": 1.7, "H's_rate_over_D's": 1.1}, "400 °C": {"prefactor_THz": 75.0, "log10_of_the_rate_per_second": {"r²SCAN": 8.4, "HSE06": 7.9, "DD-PBE0": 7.8, "HISS": 7.2, "HSE06, relaxed": 7.9}, "range_in_decades": 1.2, "H's_rate_over_D's": 1.0}}, "notes": ["Its rates, and H's over D's (in r²SCAN), count the other saddle given too, while the barrier and the prefactor beside them are those of r²SCAN's highest alone. A height over it is from single points at both saddles, as the search left them, with spin tested only at a narrow gap. Relaxed HSE06 takes HSE06's."]}, {"hop": "the proton moves to another O", "saddles_on_the_way": 4, "at_the_highest": "a rearrangement on the way", "H_moves_Å": [2.55], "film's_change": {"furthest_move": "Zn by 2.18 Å", "move_over_0.5_Å": "1 Zn and 4 O", "bonds_broken": "1 Ga–O and 2 Zn–O", "bonds_made": "2 In–O and 3 Zn–O"}, "saddle": {"its_unstable_mode_moves_most": "H", "hydrogen": [{"nearest_O_Å": 0.964, "next_O_Å": 2.4, "between_those_O_Å": 2.88, "nearest_O's_metals": "Zn at 1.91 Å (4 O), In at 2.18 Å (6 O), In at 2.32 Å (5 O)", "Bader_charge_e": 0.54}], "atoms_within_3.5_Å_of_the_moving_H_xyz": "H 0.00 0.00 0.00; O 0.94 -0.14 -0.18; Zn 0.65 -1.66 -1.32; O -1.07 -2.05 0.63; In -1.16 2.14 0.16; O -2.04 0.43 1.32; In 1.78 0.32 1.77; Zn -2.42 -0.82 -0.37; O 0.38 2.05 1.62; O -1.21 -0.81 -2.23; Ga -1.27 -1.05 2.17; O 0.18 2.33 -1.46; In 2.04 1.45 -1.45; O 0.38 -0.78 2.91; O -2.78 1.17 -1.07; O 2.83 1.78 0.49; O 1.71 -3.02 0.10; O 2.08 -0.16 -2.81", "imaginary_wavenumber_cm⁻¹": 83}, "end": {"hydrogen_is": "a hydroxyl", "hydrogen": [{"nearest_O_Å": 0.976, "next_O_Å": 2.03, "between_those_O_Å": 2.83, "nearest_O's_metals": "Ga at 1.86 Å (4 O), In at 2.21 Å (5 O)", "Bader_charge_e": 0.62}]}, "end_over_the_start_eV": {"r²SCAN": 0.67, "HSE06": 0.78, "DD-PBE0": 0.79, "HISS": 0.87, "HSE06, relaxed": 0.77}, "barrier_eV": {"r²SCAN": 0.98, "HSE06": 1.01, "DD-PBE0": 1.02, "HISS": 1.18, "HSE06, relaxed": 1.0}, "barrier's_range_across_methods": {"eV": 0.2, "percent_of_their_mean": 19}, "zero-point_change_eV": -0.06, "rates": {"100 °C": {"prefactor_THz": 74.0, "log10_of_the_rate_per_second": {"r²SCAN": 0.6, "HSE06": 0.3, "DD-PBE0": 0.1, "HISS": -2.1, "HSE06, relaxed": 0.3}, "range_in_decades": 2.7, "H's_rate_over_D's": 1.0}, "250 °C": {"prefactor_THz": 61.0, "log10_of_the_rate_per_second": {"r²SCAN": 4.3, "HSE06": 4.1, "DD-PBE0": 3.9, "HISS": 2.4, "HSE06, relaxed": 4.1}, "range_in_decades": 1.9, "H's_rate_over_D's": 1.0}, "400 °C": {"prefactor_THz": 57.0, "log10_of_the_rate_per_second": {"r²SCAN": 6.4, "HSE06": 6.2, "DD-PBE0": 6.1, "HISS": 4.9, "HSE06, relaxed": 6.2}, "range_in_decades": 1.5, "H's_rate_over_D's": 1.0}}}, {"hop": "the proton moves to another O", "saddles_on_the_way": 3, "H_moves_Å": [3.44], "film's_change": {"furthest_move": "Zn by 2.33 Å", "move_over_0.5_Å": "2 Zn, 1 In and 2 O", "bonds_broken": "1 In–O and 4 Zn–O", "bonds_made": "1 In–O and 5 Zn–O"}, "saddle": {"its_unstable_mode_moves_most": "H", "hydrogen": [{"nearest_O_Å": 1.226, "next_O_Å": 1.23, "between_those_O_Å": 2.39, "nearest_O's_metals": "Zn at 1.89 Å (4 O), In at 2.17 Å (6 O), In at 2.23 Å (5 O)", "Bader_charge_e": 0.6}], "atoms_within_3.5_Å_of_the_moving_H_xyz": "H 0.00 0.00 0.00; O 0.56 -0.87 0.67; O -0.15 1.14 -0.44; In 2.07 0.37 -0.41; In -1.58 1.18 1.19; Zn 0.18 -2.65 0.19; O -1.81 -1.58 -1.25; O 1.85 -0.97 -1.96; O -0.05 1.24 2.64; In 1.30 -0.51 2.68; Zn -0.96 2.20 -1.88; O 2.46 1.01 1.55; O -3.22 0.37 -0.06; Zn -2.80 -1.69 0.58; O -2.46 -0.52 2.30; Ga -2.96 -0.15 -1.80", "imaginary_wavenumber_cm⁻¹": 1054}, "end": {"hydrogen_is": "a hydroxyl", "hydrogen": [{"nearest_O_Å": 0.981, "next_O_Å": 2.14, "between_those_O_Å": 3.05, "nearest_O's_metals": "Zn at 2.00 Å (4 O), In at 2.24 Å (5 O), In at 2.40 Å (5 O)", "Bader_charge_e": 0.6}]}, "end_over_the_start_eV": {"r²SCAN": 0.35, "HSE06": 0.39, "DD-PBE0": 0.4, "HISS": 0.53, "HSE06, relaxed": 0.38}, "barrier_eV": {"r²SCAN": 1.03, "HSE06": 1.1, "DD-PBE0": 1.13, "HISS": 1.34, "HSE06, relaxed": 1.09}, "barrier's_range_across_methods": {"eV": 0.32, "percent_of_their_mean": 28}, "zero-point_change_eV": -0.17, "other_saddles_that_slow_it": [{"over_r²SCAN's_highest_eV": {"r²SCAN": -0.05, "HSE06": -0.09, "DD-PBE0": -0.11, "HISS": -0.16}, "imaginary_wavenumber_cm⁻¹": 83, "zero-point_change_eV": -0.06, "prefactor_THz": {"100 °C": 74.0, "250 °C": 61.0, "400 °C": 57.0}}], "rates": {"100 °C": {"prefactor_THz": 5500.0, "log10_of_the_rate_per_second": {"r²SCAN": 0.6, "HSE06": 0.2, "DD-PBE0": -0.1, "HISS": -2.6, "HSE06, relaxed": 0.3}, "range_in_decades": 3.2, "H's_rate_over_D's": 1.2}, "250 °C": {"prefactor_THz": 1100.0, "log10_of_the_rate_per_second": {"r²SCAN": 4.3, "HSE06": 3.9, "DD-PBE0": 3.7, "HISS": 1.9, "HSE06, relaxed": 4.0}, "range_in_decades": 2.3, "H's_rate_over_D's": 1.2}, "400 °C": {"prefactor_THz": 530.0, "log10_of_the_rate_per_second": {"r²SCAN": 6.3, "HSE06": 6.0, "DD-PBE0": 5.9, "HISS": 4.5, "HSE06, relaxed": 6.1}, "range_in_decades": 1.9, "H's_rate_over_D's": 1.2}}, "notes": ["Its rates, and H's over D's (in r²SCAN), count the other saddle given too, while the barrier and the prefactor beside them are those of r²SCAN's highest alone. A height over it is from single points at both saddles, as the search left them, with spin tested only at a narrow gap. Relaxed HSE06 takes HSE06's."]}]}, {"charge": "−1", "start": {"hydrogen_is": "H on metal", "hydrogen": [{"nearest_O_Å": 2.473, "its_metals": "Zn at 1.67 Å (3 O), Zn at 1.73 Å (3 O)", "Bader_charge_e": -0.43}]}, "search": "63 relaxations at neighbouring places, 38 NEBs and 40 saddles", "ionising": "It can give electrons to the conduction band, as it becomes a hydroxyl. In r²SCAN the lowest such way found has its top 0.71 eV over the start. That is only an upper bound, and has no rate, since the band lies well over its true edge at this k-point.", "hops": [{"hop": "H moves among the metals", "saddles_on_the_way": 1, "H_moves_Å": [1.55], "film's_change": {"furthest_move": "O by 0.86 Å", "move_over_0.5_Å": "2 O", "bonds_broken": "2 Zn–O", "bonds_made": "1 Ga–O and 1 Zn–O"}, "saddle": {"its_unstable_mode_moves_most": "H", "hydrogen": [{"nearest_O_Å": 2.456, "its_metals": "Zn at 1.64 Å (3 O), Zn at 2.19 Å (4 O)", "Bader_charge_e": -0.43}], "atoms_within_3.5_Å_of_the_moving_H_xyz": "H 0.00 0.00 0.00; Zn 1.60 -0.31 0.21; Zn -0.90 0.20 1.98; O 0.07 2.04 1.36; O -1.09 -1.74 1.39; Zn 0.53 2.41 -0.53; O 1.44 -2.13 -0.45; In 0.17 -1.71 -1.99; O 2.25 1.33 -0.83; O -0.62 1.97 -2.09; O -1.84 -1.25 -1.92; Zn -2.50 -1.58 0.06; O -2.95 0.30 -0.09; In -2.36 0.96 -1.96; O 2.81 0.44 1.62; Zn 1.52 1.58 2.62; O 1.16 -0.35 -3.23", "imaginary_wavenumber_cm⁻¹": 158}, "end": {"hydrogen_is": "H on metal", "hydrogen": [{"nearest_O_Å": 2.508, "its_metals": "Zn at 1.71 Å (3 O), In at 1.94 Å (4 O)", "Bader_charge_e": -0.43}]}, "end_over_the_start_eV": {"r²SCAN": 0.05, "HSE06": 0.14, "DD-PBE0": 0.17, "HISS": 0.34, "HSE06, relaxed": 0.14}, "barrier_eV": {"r²SCAN": 0.25, "HSE06": 0.29, "DD-PBE0": 0.32, "HISS": 0.43, "HSE06, relaxed": 0.29}, "barrier's_range_across_methods": {"eV": 0.18, "percent_of_their_mean": 57}, "zero-point_change_eV": -0.06, "rates": {"100 °C": {"prefactor_THz": 24.0, "log10_of_the_rate_per_second": {"r²SCAN": 10.0, "HSE06": 9.4, "DD-PBE0": 9.1, "HISS": 7.6, "HSE06, relaxed": 9.4}, "range_in_decades": 2.4, "H's_rate_over_D's": 1.2}, "250 °C": {"prefactor_THz": 18.0, "log10_of_the_rate_per_second": {"r²SCAN": 10.9, "HSE06": 10.4, "DD-PBE0": 10.2, "HISS": 9.1, "HSE06, relaxed": 10.4}, "range_in_decades": 1.7, "H's_rate_over_D's": 1.2}, "400 °C": {"prefactor_THz": 16.0, "log10_of_the_rate_per_second": {"r²SCAN": 11.3, "HSE06": 11.0, "DD-PBE0": 10.8, "HISS": 10.0, "HSE06, relaxed": 11.0}, "range_in_decades": 1.4, "H's_rate_over_D's": 1.1}}}, {"hop": "H moves among the metals", "saddles_on_the_way": 3, "at_the_highest": "a rearrangement on the way", "H_moves_Å": [1.97], "film's_change": {"furthest_move": "O by 1.65 Å", "move_over_0.5_Å": "2 O and 4 Zn", "bonds_broken": "1 In–O and 3 Zn–O", "bonds_made": "1 In–O and 4 Zn–O"}, "saddle": {"its_unstable_mode_moves_most": "O", "hydrogen": [{"nearest_O_Å": 2.315, "its_metals": "Zn at 1.67 Å (3 O), Zn at 1.71 Å (3 O)", "Bader_charge_e": -0.42}], "moving_O's_metals": "Ga at 1.79 Å (4 O), Zn at 1.88 Å (4 O)", "atoms_within_3.5_Å_of_the_moving_O_xyz": "O 0.00 0.00 0.00; Ga 0.75 -1.39 0.83; Zn -1.63 0.34 -0.87; H 1.65 1.43 0.78; Zn 0.22 2.22 1.27; O 2.58 -0.12 -1.43; In 1.09 0.17 -2.77; O -2.61 -1.40 -0.51; O -0.86 0.74 -2.82; O -0.51 -2.72 1.31; O 1.37 -1.08 2.53; O -1.97 2.25 -1.00; Zn 2.81 1.48 -0.43; O 2.06 -2.56 0.15", "imaginary_wavenumber_cm⁻¹": 124}, "end": {"hydrogen_is": "H on metal", "hydrogen": [{"nearest_O_Å": 2.507, "its_metals": "Zn at 1.60 Å (3 O), Zn at 1.95 Å (4 O)", "Bader_charge_e": -0.44}]}, "end_over_the_start_eV": {"r²SCAN": -0.07, "HSE06": 0.04, "DD-PBE0": 0.05, "HISS": 0.15, "HSE06, relaxed": 0.04}, "barrier_eV": {"r²SCAN": 0.31, "HSE06": 0.35, "DD-PBE0": 0.37, "HISS": 0.44, "HSE06, relaxed": 0.35}, "barrier's_range_across_methods": {"eV": 0.13, "percent_of_their_mean": 36}, "zero-point_change_eV": -0.02, "rates": {"100 °C": {"prefactor_THz": 5.3, "log10_of_the_rate_per_second": {"r²SCAN": 8.6, "HSE06": 8.0, "DD-PBE0": 7.8, "HISS": 6.8, "HSE06, relaxed": 8.0}, "range_in_decades": 1.8, "H's_rate_over_D's": 1.0}, "250 °C": {"prefactor_THz": 4.9, "log10_of_the_rate_per_second": {"r²SCAN": 9.7, "HSE06": 9.3, "DD-PBE0": 9.2, "HISS": 8.5, "HSE06, relaxed": 9.3}, "range_in_decades": 1.3, "H's_rate_over_D's": 1.0}, "400 °C": {"prefactor_THz": 4.8, "log10_of_the_rate_per_second": {"r²SCAN": 10.4, "HSE06": 10.0, "DD-PBE0": 9.9, "HISS": 9.4, "HSE06, relaxed": 10.0}, "range_in_decades": 1.0, "H's_rate_over_D's": 1.0}}}], "notes": ["It also shifts to and from a neighbouring place, over less than 0.2 eV and with too low a barrier back to count as a hop."]}], "note_on_the_runs": "A run of rough relaxations has up to four, with the time of all and the steps of the longest.", "run_times": ["rough r²SCAN relaxations of a search, in our DFT code (169 atoms): 397 s on 4 vCPUs (AMD EPYC).", "rough r²SCAN relaxations of a search, in our DFT code, 21 runs (169 atoms): 83 to 484 s each on 8 vCPUs (AMD EPYC, Intel Xeon).", "rough r²SCAN bands, with their saddles and descents, in our DFT code, 77 runs (169 atoms): 105 to 2,599 s each on 8 vCPUs (AMD EPYC, Intel Xeon).", "r²SCAN saddle search and single point, in our DFT code, 6 runs (169 atoms): 199 to 298 s each on 8 vCPUs (AMD EPYC).", "single points in HSE06, DD-PBE0, HISS, with the search for lower states, in our DFT code, 9 runs (169 atoms): 37 to 76 s each on one H200.", "HSE06 saddle search and single point, in our DFT code, 4 runs (169 atoms): 29 to 43 s each on one H200.", "r²SCAN relaxation and single point, in our DFT code, 5 runs (169 atoms): 203 to 271 s each on 8 vCPUs (AMD EPYC).", "HSE06 relaxation and single point, in our DFT code, 5 runs (169 atoms): 21 to 30 s each on one H200.", "the whole cell's rough r²SCAN force constants, by finite differences, in our DFT code, 6 runs (169 atoms): 175 to 201 s each on one H200.", "single points in HSE06, DD-PBE0, HISS, with the search for lower states, in our DFT code (169 atoms): 61 s on one H100.", "HSE06 saddle search and single point, in our DFT code (169 atoms): 39 s on one H100.", "the whole cell's rough r²SCAN force constants, by finite differences, in our DFT code, 3 runs (169 atoms): 222 to 282 s each on one H100.", "single points in r²SCAN, HSE06, DD-PBE0, HISS, with the search for lower states, in our DFT code, 5 runs (169 atoms): 46 to 58 s each on one H100."]}